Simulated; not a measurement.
{"formula": "Y5Ni", "space_group": "C2/m", "property": "relaxed structure and formation energy", "method": {"name": "r²SCAN", "program": "dft", "known_error": "On magnetic metals in our tests, it missed measured formation enthalpies by 0.08 eV per atom and volumes by 2% on average. Its competing phases and elements may have used any of our builds. Put on one zero, their energies agreed within 0.13 meV per atom in nine of ten, but about one magnetic run in fifty ended in another state."}, "notes": ["A learned potential took the relaxation's first steps, and DFT finished it. No distortion of lower symmetry was looked for, except any that an order of spins or orbitals brings, so the crystal may be unstable against one.", "The hull is built from a list of measured and predicted phases of these elements, in the same method. Most of those were relaxed by a learned potential and then loosely by DFT, which in a few left the potential's cell as it was.", "In our tests the cohesive energies of 22 transition metals missed by 0.4 eV per atom on average, and a compound carries its elements' errors in proportion.", "The states at the Fermi level are averaged over about 0.1 eV.", "A label such as Y1 counts that element's sites, in the structure's order.", "The formation energy is relative to hcp Y (ferromagnetic in r²SCAN, unlike the real metal; the moments lower that metal by about 40 meV per Y atom) and ferromagnetic fcc Ni.", "Our list of phases has no other structure of this formula, so none was compared."], "caution": "Some of these results are doubtful; see the notes after them.", "structure": {"cell": {"a": 12.181, "b": 3.58, "c": 8.573, "beta": 112.38}, "sites": [["Y", "2a", 0, 0, 0], ["Y", "4i", 0.3304, 0, 0.2105], ["Y", "4i", 0.3735, 0, 0.6206], ["Ni", "2c", 0, 0, 0.5]], "relaxed_in": "r²SCAN", "before_relaxation": {"source": "a calculated one from the Alexandria database", "space_group": "C2/m", "cell": {"a": 12.064, "b": 3.607, "c": 8.361, "beta": 111.13}, "sites": [["Y", "2a", 0, 0, 0], ["Y", "4i", 0.3297, 0, 0.2055], ["Y", "4i", 0.3713, 0, 0.6256], ["Ni", "2c", 0, 0, 0.5]]}}, "values": {"formation_energy_eV_per_atom": -0.047, "energy_above_hull_meV_per_atom": 90, "cohesive_energy_eV_per_atom": 4.26, "band_gap_eV": 0.0, "states_at_fermi_level_per_eV_per_atom": 0.83, "unenhanced_sommerfeld_coefficient_mJ_per_K2_per_mol_of_atoms": 1.94, "density_g_per_cm3": 4.83, "volume_Å3_per_atom": 28.81, "magnetic_order": "antiferromagnetic", "kind_of_order_is_decided_in_this_method": false, "net_moment_μB_per_formula_unit": 0.0, "dimensions_of_bonding": 3, "is_polar": false, "nearest_neighbours_Å": {"Y–Ni": 2.8, "Y–Y": 3.34}, "neighbours": {"Y1": "12 Y at 3.51 to 3.73 Å", "Y2": "2 Ni at 3.12 Å and 11 Y at 3.34 to 3.83 Å", "Y3": "2 Ni at 2.80 Å (79° apart) and 10 Y at 3.34 to 3.77 Å", "Ni": "8 Y (4 at 2.80 and 4 at 3.12 Å)"}, "shortest_distances_of_other_pairs_Å": {"Ni–Ni": 3.58}, "lowest_mixture_of_other_formulas": [{"formula": "Y3Ni", "space_group": "Pnma", "share_of_atoms": 0.667, "formation_energy_eV_per_atom": -0.206, "structure_is_from": "the Materials Project"}, {"formula": "Y", "share_of_atoms": 0.333}], "energy_above_that_mixture_meV_per_atom": 90}, "notes_on_the_results": {"notes": ["The magnetic order is undecided, since the lowest states are too close to rank with confidence. DFT often gives a metal weak moments that the real one lacks, so this one's may not be real."]}, "run_times": {"relaxation_and_ground_state": ["The learned potential PET-OMat, first guess at the structure, which DFT may not use (6 atoms): 9 s on 4 vCPUs (AMD EPYC).", "r²SCAN single point, 6 runs (6 atoms): from 12 s (288 k-points, light settings) to 72 s (288 k-points, spin-polarised, light settings) on 4 vCPUs (AMD EPYC), summing to 3.6 min.", "r²SCAN single point, 15 runs (spin-polarised): from 20 s to 86 s (both of those: 12 atoms, 144 k-points, light settings) on 16 vCPUs (AMD EPYC), summing to 11 min.", "r²SCAN relaxation, 4 runs (spin-polarised): from 31 s (6 atoms, 270 k-points, 5 steps) to 85 s (12 atoms, 140 k-points, 6 steps) on 16 vCPUs (AMD EPYC), summing to 3.2 min.", "r²SCAN single point with band energies (12 atoms, 288 k-points, bands at 204 k-points, spin-polarised): 74 s on 16 vCPUs (AMD EPYC).", "Together these used 4.3 vCPU-hours."]}}